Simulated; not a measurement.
{"series": "Quadrupole couplings: added H atoms in amorphous In–Ga–Zn oxides with Ga:Zn = 1:2", "what_changes": "In's share of the cations, and the rate of cooling where the members' names differ in it", "about": "These values are gathered from the members' own records, and the series may have further members that aren't given here. A pair of members is compared in the methods that have both. The methods disagree on it if two put it in opposite orders, each by more than any stated margin, and it's otherwise too close to tell if one is within that margin. Signs are counted likewise. A percentage is null where the mean size is within the margin. Agreement between methods doesn't show that they're right.", "quantities": [{"quantity": "the mean over a film of the size of ²H's C_Q at a hydroxyl's H at charge +1, in MHz", "methods_and_checks": ["Plane-wave PAW DFT in VASP 6.6.1, with the potentials In_d, Ga_d_GW, Zn, O and H, at 450 eV, in a periodic amorphous cell of about 72 metal atoms, made self-consistent at the one k-point (¼, ¼, ¼). Each run begins with a rough one in PBEsol, which in a charged cell gives a BRMIX warning, as it starts from neutral atoms. Every run is a single point at a structure that r²SCAN relaxed in our DFT code, in a cell that a learned potential had quenched. A defect's structure is a minimum from a search about one site. It needn't be the lowest there, nor its charge the stable one. The cell has one defect for about 100 O, and a uniform background cancels any charge. Its O are matched to the perfect film's by the least movement, which also names any vacant site, and a distance from the defect is from the nearest of that site and its H. r²SCAN and LAK are meta-GGAs, and HSE06 is a screened hybrid. A quadrupole coupling, as NMR sees it, is C_Q = eQV_zz/h, where V_zz is the largest principal value in size of the electric field gradient at the nucleus, with the atoms at rest and no spin. η is that tensor's asymmetry, from 0 to 1, and near 1 the sign of C_Q means little. Q is 2.85783 for ²H, −25.58 for ¹⁷O, 772 for ¹¹⁵In, 107 for ⁷¹Ga and 122 for ⁶⁷Zn, in mb (Pyykkö, Mol. Phys. 116, 1328, 2018), the last good to 8%. The cores are frozen, so their polarisation is left out. The atoms described are any H, any hydroxyl's O, the nearest metal to any H on metal and, where electrons are trapped, the nearby metal or pair of metals whose spheres gain most s electrons in r²SCAN. Beside an H, those must also match the metals that hold the electrons in our DFT code. If that leaves no O or no metal, the most changed one is added, which is that within 4 Å whose 1s level the defect moves most, up or down. In, Ga and Zn count as bonded to O within 2.65, 2.35 and 2.5 Å, and to H within 2.45, 2.2 and 2.25, and H to O within 1.3. Against PySCF's r²SCAN with all electrons in 11 small molecules, the gradients at In, Ga and Zn were on average 10 to 12% too small with the usual potentials, and 2 to 4% with semicore ones, which free the next s and p shells. With either they were about 4% too small at O, and 3% too large at H. In four cells of amorphous InGaZnO₄, semicore potentials raised In's by 10%, Ga's by 9% and Zn's by 4%. No value here is corrected for that. In five defects' cells with the usual potentials, a cutoff of 600 eV or four k-points moved an element's in r²SCAN by under 1% on average. No larger cell was tried, and no second code has repeated a film. Against seven measured couplings of Zn, Ga and O in crystalline oxides and hydroxides, r²SCAN's median miss was 20%, which misses our bar of 15%, LAK's 20% and HSE06's 18%. r²SCAN's were 20 to 26% too small at three Ga, 43% at the one Zn, and up to 17% too large at three O. With semicore potentials, which we tried afterwards, its median miss was 18%. We found none at In or H, or in a film. Sites with no such form, which can be most of them, give no value. Two sites that lead to one form count once, and a quantity is over those that have it in all its methods. The methods share their atoms, so they can agree on a difference that is only the sample's scatter."], "members": [{"member": "In:Ga:Zn = 0:1:2, cooled at 30 K/ps", "note": "Over 27 values, with a standard error of about 0.009. In 14, the form leaves a lasting rearrangement of the film. In 1, the form lies over another that a wider search found at its site.", "r²SCAN": 0.236, "LAK": 0.235, "HSE06": 0.237}, {"member": "In:Ga:Zn = 1:3:6, cooled at 10 K/ps", "note": "Over 31 values, with a standard error of about 0.009. In 9, the form leaves a lasting rearrangement of the film. In 1, the form relaxes to another structure in HSE06. In 1, the form lies over another that a wider search found at its site.", "r²SCAN": 0.227, "LAK": 0.226, "HSE06": 0.228}, {"member": "In:Ga:Zn = 1:1:2, cooled at 30 K/ps", "note": "Over 34 values, with a standard error of about 0.008. In 3, the form lies over another that a wider search found at its site. In 7, the form leaves a lasting rearrangement of the film.", "r²SCAN": 0.237, "LAK": 0.236, "HSE06": 0.238}, {"member": "In:Ga:Zn = 2:1:2, cooled at 10 K/ps", "note": "Over 28 values, with a standard error of about 0.009. In 8, the form leaves a lasting rearrangement of the film. In 5, the form lies over another that a wider search found at its site. In 1, the form relaxes to another structure in HSE06.", "r²SCAN": 0.228, "LAK": 0.226, "HSE06": 0.228}, {"member": "In:Ga:Zn = 3:1:2, cooled at 10 K/ps", "note": "Over 29 values, with a standard error of about 0.009. In 4, the form leaves a lasting rearrangement of the film. In 2, the form lies over another that a wider search found at its site. In 2, the form relaxes to another structure in HSE06.", "r²SCAN": 0.241, "LAK": 0.239, "HSE06": 0.242}], "agreement": {"margin": 0.013, "all methods": {"on_each_member's_sign": {"agree": 5, "disagree": 0}, "on_each_pair's_order": {"agree": 0, "disagree": 0}}, "LAK against r²SCAN": {"on_each_member's_sign": {"agree": 5, "disagree": 0}, "on_each_pair's_order": {"agree": 0, "disagree": 0}, "mean_difference": -0.0014, "mean_absolute_difference_as_percent_of_the_mean_size": 0.6, "mean_absolute_difference_in_changes_between_members_as_percent_of_their_mean_size": null}, "HSE06 against r²SCAN": {"on_each_member's_sign": {"agree": 5, "disagree": 0}, "on_each_pair's_order": {"agree": 1, "disagree": 0, "too_close_to_tell": 9}, "mean_difference": 0.0008, "mean_absolute_difference_as_percent_of_the_mean_size": 0.3, "mean_absolute_difference_in_changes_between_members_as_percent_of_their_mean_size": null}}}, {"quantity": "the mean over a film of the size of ²H's C_Q at a hydroxyl's H at charge −1 (with two electrons trapped on metals), in MHz", "methods_and_checks": ["Plane-wave PAW DFT in VASP 6.6.1, with the potentials In_d, Ga_d_GW, Zn, O and H, at 450 eV, in a periodic amorphous cell of about 72 metal atoms, made self-consistent at the one k-point (¼, ¼, ¼). Each run begins with a rough one in PBEsol, which in a charged cell gives a BRMIX warning, as it starts from neutral atoms. Every run is a single point at a structure that r²SCAN relaxed in our DFT code, in a cell that a learned potential had quenched. A defect's structure is a minimum from a search about one site. It needn't be the lowest there, nor its charge the stable one. The cell has one defect for about 100 O, and a uniform background cancels any charge. Its O are matched to the perfect film's by the least movement, which also names any vacant site, and a distance from the defect is from the nearest of that site and its H. r²SCAN and LAK are meta-GGAs, and HSE06 is a screened hybrid. A quadrupole coupling, as NMR sees it, is C_Q = eQV_zz/h, where V_zz is the largest principal value in size of the electric field gradient at the nucleus, with the atoms at rest and no spin. η is that tensor's asymmetry, from 0 to 1, and near 1 the sign of C_Q means little. Q is 2.85783 for ²H, −25.58 for ¹⁷O, 772 for ¹¹⁵In, 107 for ⁷¹Ga and 122 for ⁶⁷Zn, in mb (Pyykkö, Mol. Phys. 116, 1328, 2018), the last good to 8%. The cores are frozen, so their polarisation is left out. The atoms described are any H, any hydroxyl's O, the nearest metal to any H on metal and, where electrons are trapped, the nearby metal or pair of metals whose spheres gain most s electrons in r²SCAN. Beside an H, those must also match the metals that hold the electrons in our DFT code. If that leaves no O or no metal, the most changed one is added, which is that within 4 Å whose 1s level the defect moves most, up or down. In, Ga and Zn count as bonded to O within 2.65, 2.35 and 2.5 Å, and to H within 2.45, 2.2 and 2.25, and H to O within 1.3. Against PySCF's r²SCAN with all electrons in 11 small molecules, the gradients at In, Ga and Zn were on average 10 to 12% too small with the usual potentials, and 2 to 4% with semicore ones, which free the next s and p shells. With either they were about 4% too small at O, and 3% too large at H. In four cells of amorphous InGaZnO₄, semicore potentials raised In's by 10%, Ga's by 9% and Zn's by 4%. No value here is corrected for that. In five defects' cells with the usual potentials, a cutoff of 600 eV or four k-points moved an element's in r²SCAN by under 1% on average. No larger cell was tried, and no second code has repeated a film. Against seven measured couplings of Zn, Ga and O in crystalline oxides and hydroxides, r²SCAN's median miss was 20%, which misses our bar of 15%, LAK's 20% and HSE06's 18%. r²SCAN's were 20 to 26% too small at three Ga, 43% at the one Zn, and up to 17% too large at three O. With semicore potentials, which we tried afterwards, its median miss was 18%. We found none at In or H, or in a film. Sites with no such form, which can be most of them, give no value. Two sites that lead to one form count once, and a quantity is over those that have it in all its methods. The methods share their atoms, so they can agree on a difference that is only the sample's scatter."], "members": [{"member": "In:Ga:Zn = 0:1:2, cooled at 30 K/ps", "note": "Over 32 values, with a standard error of about 0.010. In 32, the form is of a sort that in HSE06 is almost never as stable as charge +1, except in Ga-rich films with no In. In 17, the form leaves a lasting rearrangement of the film. In 10, the form lies over another that a wider search found at its site. In 7, the form is shallow in r²SCAN, and may ionise in a larger cell. In 1, the form relaxes to another structure in HSE06.", "r²SCAN": 0.239, "LAK": 0.238, "HSE06": 0.24}, {"member": "In:Ga:Zn = 1:3:6, cooled at 10 K/ps", "note": "Over 32 values, with a standard error of about 0.006. In 32, the form is of a sort that in HSE06 is almost never as stable as charge +1, except in Ga-rich films with no In. In 4, the form lies over another that a wider search found at its site. In 9, the form is shallow in r²SCAN, and may ionise in a larger cell. In 15, the form leaves a lasting rearrangement of the film.", "r²SCAN": 0.245, "LAK": 0.243, "HSE06": 0.246}, {"member": "In:Ga:Zn = 1:1:2, cooled at 30 K/ps", "note": "Over 33 values, with a standard error of about 0.009. In 20, the form leaves a lasting rearrangement of the film. In 33, the form is of a sort that in HSE06 is almost never as stable as charge +1, except in Ga-rich films with no In. In 1, the form relaxes to another structure in HSE06. In 17, the form is shallow in r²SCAN, and may ionise in a larger cell. In 8, the form lies over another that a wider search found at its site.", "r²SCAN": 0.235, "LAK": 0.233, "HSE06": 0.236}, {"member": "In:Ga:Zn = 2:1:2, cooled at 10 K/ps", "note": "Over 30 values, with a standard error of about 0.009. In 19, the form is shallow in r²SCAN, and may ionise in a larger cell. In 19, the form leaves a lasting rearrangement of the film. In 30, the form is of a sort that in HSE06 is almost never as stable as charge +1, except in Ga-rich films with no In. In 6, the form lies over another that a wider search found at its site. In 2, the form relaxes to another structure in HSE06.", "r²SCAN": 0.234, "LAK": 0.232, "HSE06": 0.235}, {"member": "In:Ga:Zn = 3:1:2, cooled at 10 K/ps", "note": "Over 28 values, with a standard error of about 0.008. In 20, the form is shallow in r²SCAN, and may ionise in a larger cell. In 28, the form is of a sort that in HSE06 is almost never as stable as charge +1, except in Ga-rich films with no In. In 11, the form leaves a lasting rearrangement of the film. In 3, the form relaxes to another structure in HSE06. In 3, the form lies over another that a wider search found at its site.", "r²SCAN": 0.25, "LAK": 0.249, "HSE06": 0.251}], "agreement": {"margin": 0.014, "all methods": {"on_each_member's_sign": {"agree": 5, "disagree": 0}, "on_each_pair's_order": {"agree": 2, "disagree": 0, "too_close_to_tell": 8}}, "LAK against r²SCAN": {"on_each_member's_sign": {"agree": 5, "disagree": 0}, "on_each_pair's_order": {"agree": 2, "disagree": 0, "too_close_to_tell": 8}, "mean_difference": -0.0016, "mean_absolute_difference_as_percent_of_the_mean_size": 0.7, "mean_absolute_difference_in_changes_between_members_as_percent_of_their_mean_size": null}, "HSE06 against r²SCAN": {"on_each_member's_sign": {"agree": 5, "disagree": 0}, "on_each_pair's_order": {"agree": 2, "disagree": 0, "too_close_to_tell": 8}, "mean_difference": 0.001, "mean_absolute_difference_as_percent_of_the_mean_size": 0.4, "mean_absolute_difference_in_changes_between_members_as_percent_of_their_mean_size": null}}}, {"quantity": "the mean over a film of the size of ²H's C_Q at an H on metal at charge −1, in MHz", "methods_and_checks": ["Plane-wave PAW DFT in VASP 6.6.1, with the potentials In_d, Ga_d_GW, Zn, O and H, at 450 eV, in a periodic amorphous cell of about 72 metal atoms, made self-consistent at the one k-point (¼, ¼, ¼). Each run begins with a rough one in PBEsol, which in a charged cell gives a BRMIX warning, as it starts from neutral atoms. Every run is a single point at a structure that r²SCAN relaxed in our DFT code, in a cell that a learned potential had quenched. A defect's structure is a minimum from a search about one site. It needn't be the lowest there, nor its charge the stable one. The cell has one defect for about 100 O, and a uniform background cancels any charge. Its O are matched to the perfect film's by the least movement, which also names any vacant site, and a distance from the defect is from the nearest of that site and its H. r²SCAN and LAK are meta-GGAs, and HSE06 is a screened hybrid. A quadrupole coupling, as NMR sees it, is C_Q = eQV_zz/h, where V_zz is the largest principal value in size of the electric field gradient at the nucleus, with the atoms at rest and no spin. η is that tensor's asymmetry, from 0 to 1, and near 1 the sign of C_Q means little. Q is 2.85783 for ²H, −25.58 for ¹⁷O, 772 for ¹¹⁵In, 107 for ⁷¹Ga and 122 for ⁶⁷Zn, in mb (Pyykkö, Mol. Phys. 116, 1328, 2018), the last good to 8%. The cores are frozen, so their polarisation is left out. The atoms described are any H, any hydroxyl's O, the nearest metal to any H on metal and, where electrons are trapped, the nearby metal or pair of metals whose spheres gain most s electrons in r²SCAN. Beside an H, those must also match the metals that hold the electrons in our DFT code. If that leaves no O or no metal, the most changed one is added, which is that within 4 Å whose 1s level the defect moves most, up or down. In, Ga and Zn count as bonded to O within 2.65, 2.35 and 2.5 Å, and to H within 2.45, 2.2 and 2.25, and H to O within 1.3. Against PySCF's r²SCAN with all electrons in 11 small molecules, the gradients at In, Ga and Zn were on average 10 to 12% too small with the usual potentials, and 2 to 4% with semicore ones, which free the next s and p shells. With either they were about 4% too small at O, and 3% too large at H. In four cells of amorphous InGaZnO₄, semicore potentials raised In's by 10%, Ga's by 9% and Zn's by 4%. No value here is corrected for that. In five defects' cells with the usual potentials, a cutoff of 600 eV or four k-points moved an element's in r²SCAN by under 1% on average. No larger cell was tried, and no second code has repeated a film. Against seven measured couplings of Zn, Ga and O in crystalline oxides and hydroxides, r²SCAN's median miss was 20%, which misses our bar of 15%, LAK's 20% and HSE06's 18%. r²SCAN's were 20 to 26% too small at three Ga, 43% at the one Zn, and up to 17% too large at three O. With semicore potentials, which we tried afterwards, its median miss was 18%. We found none at In or H, or in a film. Sites with no such form, which can be most of them, give no value. Two sites that lead to one form count once, and a quantity is over those that have it in all its methods. The methods share their atoms, so they can agree on a difference that is only the sample's scatter."], "members": [{"member": "In:Ga:Zn = 0:1:2, cooled at 30 K/ps", "note": "Over 29 values, with a standard error of about 0.002. In 29, the form is of a sort that usually isn't the lowest at this charge. In 13, the form leaves a lasting rearrangement of the film. In 1, the form lies over another that a wider search found at its site.", "r²SCAN": 0.064, "LAK": 0.066, "HSE06": 0.066}, {"member": "In:Ga:Zn = 1:3:6, cooled at 10 K/ps", "note": "Over 32 values, with a standard error of about 0.002. In 32, the form is of a sort that usually isn't the lowest at this charge. In 10, the form leaves a lasting rearrangement of the film.", "r²SCAN": 0.059, "LAK": 0.061, "HSE06": 0.061}, {"member": "In:Ga:Zn = 1:1:2, cooled at 30 K/ps", "note": "Over 33 values, with a standard error of about 0.004. In 33, the form is of a sort that usually isn't the lowest at this charge. In 13, the form leaves a lasting rearrangement of the film. In 1, the form lies over another that a wider search found at its site.", "r²SCAN": 0.06, "LAK": 0.063, "HSE06": 0.062}, {"member": "In:Ga:Zn = 2:1:2, cooled at 10 K/ps", "note": "Over 28 values, with a standard error of about 0.003. In 28, the form is of a sort that usually isn't the lowest at this charge. In 8, the form leaves a lasting rearrangement of the film. In 1, the form relaxes to another structure in HSE06.", "r²SCAN": 0.057, "LAK": 0.059, "HSE06": 0.058}, {"member": "In:Ga:Zn = 3:1:2, cooled at 10 K/ps", "note": "Over 28 values, with a standard error of about 0.003. In 28, the form is of a sort that usually isn't the lowest at this charge. In 8, the form leaves a lasting rearrangement of the film. In 2, the form relaxes to another structure in HSE06.", "r²SCAN": 0.056, "LAK": 0.059, "HSE06": 0.058}], "agreement": {"margin": 0.005, "all methods": {"on_each_member's_sign": {"agree": 5, "disagree": 0}, "on_each_pair's_order": {"agree": 2, "disagree": 0, "too_close_to_tell": 8}}, "LAK against r²SCAN": {"on_each_member's_sign": {"agree": 5, "disagree": 0}, "on_each_pair's_order": {"agree": 2, "disagree": 0, "too_close_to_tell": 8}, "mean_difference": 0.0024, "mean_absolute_difference_as_percent_of_the_mean_size": 4.1, "mean_absolute_difference_in_changes_between_members_as_percent_of_their_mean_size": null}, "HSE06 against r²SCAN": {"on_each_member's_sign": {"agree": 5, "disagree": 0}, "on_each_pair's_order": {"agree": 2, "disagree": 0, "too_close_to_tell": 8}, "mean_difference": 0.0018, "mean_absolute_difference_as_percent_of_the_mean_size": 3.0, "mean_absolute_difference_in_changes_between_members_as_percent_of_their_mean_size": null}}}, {"quantity": "the mean over a film of the size of ¹⁷O's C_Q at a hydroxyl's O at charge +1, in MHz", "methods_and_checks": ["Plane-wave PAW DFT in VASP 6.6.1, with the potentials In_d, Ga_d_GW, Zn, O and H, at 450 eV, in a periodic amorphous cell of about 72 metal atoms, made self-consistent at the one k-point (¼, ¼, ¼). Each run begins with a rough one in PBEsol, which in a charged cell gives a BRMIX warning, as it starts from neutral atoms. Every run is a single point at a structure that r²SCAN relaxed in our DFT code, in a cell that a learned potential had quenched. A defect's structure is a minimum from a search about one site. It needn't be the lowest there, nor its charge the stable one. The cell has one defect for about 100 O, and a uniform background cancels any charge. Its O are matched to the perfect film's by the least movement, which also names any vacant site, and a distance from the defect is from the nearest of that site and its H. r²SCAN and LAK are meta-GGAs, and HSE06 is a screened hybrid. A quadrupole coupling, as NMR sees it, is C_Q = eQV_zz/h, where V_zz is the largest principal value in size of the electric field gradient at the nucleus, with the atoms at rest and no spin. η is that tensor's asymmetry, from 0 to 1, and near 1 the sign of C_Q means little. Q is 2.85783 for ²H, −25.58 for ¹⁷O, 772 for ¹¹⁵In, 107 for ⁷¹Ga and 122 for ⁶⁷Zn, in mb (Pyykkö, Mol. Phys. 116, 1328, 2018), the last good to 8%. The cores are frozen, so their polarisation is left out. The atoms described are any H, any hydroxyl's O, the nearest metal to any H on metal and, where electrons are trapped, the nearby metal or pair of metals whose spheres gain most s electrons in r²SCAN. Beside an H, those must also match the metals that hold the electrons in our DFT code. If that leaves no O or no metal, the most changed one is added, which is that within 4 Å whose 1s level the defect moves most, up or down. In, Ga and Zn count as bonded to O within 2.65, 2.35 and 2.5 Å, and to H within 2.45, 2.2 and 2.25, and H to O within 1.3. Against PySCF's r²SCAN with all electrons in 11 small molecules, the gradients at In, Ga and Zn were on average 10 to 12% too small with the usual potentials, and 2 to 4% with semicore ones, which free the next s and p shells. With either they were about 4% too small at O, and 3% too large at H. In four cells of amorphous InGaZnO₄, semicore potentials raised In's by 10%, Ga's by 9% and Zn's by 4%. No value here is corrected for that. In five defects' cells with the usual potentials, a cutoff of 600 eV or four k-points moved an element's in r²SCAN by under 1% on average. No larger cell was tried, and no second code has repeated a film. Against seven measured couplings of Zn, Ga and O in crystalline oxides and hydroxides, r²SCAN's median miss was 20%, which misses our bar of 15%, LAK's 20% and HSE06's 18%. r²SCAN's were 20 to 26% too small at three Ga, 43% at the one Zn, and up to 17% too large at three O. With semicore potentials, which we tried afterwards, its median miss was 18%. We found none at In or H, or in a film. Sites with no such form, which can be most of them, give no value. Two sites that lead to one form count once, and a quantity is over those that have it in all its methods. The methods share their atoms, so they can agree on a difference that is only the sample's scatter."], "members": [{"member": "In:Ga:Zn = 0:1:2, cooled at 30 K/ps", "note": "Over 27 values, with a standard error of about 0.17. In 14, the form leaves a lasting rearrangement of the film. In 1, the form lies over another that a wider search found at its site.", "r²SCAN": 5.73, "LAK": 5.86, "HSE06": 5.82}, {"member": "In:Ga:Zn = 1:3:6, cooled at 10 K/ps", "note": "Over 31 values, with a standard error of about 0.22. In 9, the form leaves a lasting rearrangement of the film. In 1, the form relaxes to another structure in HSE06. In 1, the form lies over another that a wider search found at its site.", "r²SCAN": 5.36, "LAK": 5.53, "HSE06": 5.43}, {"member": "In:Ga:Zn = 1:1:2, cooled at 30 K/ps", "note": "Over 34 values, with a standard error of about 0.20. In 3, the form lies over another that a wider search found at its site. In 7, the form leaves a lasting rearrangement of the film.", "r²SCAN": 5.5, "LAK": 5.7, "HSE06": 5.56}, {"member": "In:Ga:Zn = 2:1:2, cooled at 10 K/ps", "note": "Over 28 values, with a standard error of about 0.20. In 8, the form leaves a lasting rearrangement of the film. In 5, the form lies over another that a wider search found at its site. In 1, the form relaxes to another structure in HSE06.", "r²SCAN": 5.15, "LAK": 5.36, "HSE06": 5.2}, {"member": "In:Ga:Zn = 3:1:2, cooled at 10 K/ps", "note": "Over 29 values, with a standard error of about 0.19. In 4, the form leaves a lasting rearrangement of the film. In 2, the form lies over another that a wider search found at its site. In 2, the form relaxes to another structure in HSE06.", "r²SCAN": 5.43, "LAK": 5.66, "HSE06": 5.46}], "agreement": {"margin": 0.31, "all methods": {"on_each_member's_sign": {"agree": 5, "disagree": 0}, "on_each_pair's_order": {"agree": 3, "disagree": 0, "too_close_to_tell": 7}}, "LAK against r²SCAN": {"on_each_member's_sign": {"agree": 5, "disagree": 0}, "on_each_pair's_order": {"agree": 3, "disagree": 0, "too_close_to_tell": 7}, "mean_difference": 0.188, "mean_absolute_difference_as_percent_of_the_mean_size": 3.5, "mean_absolute_difference_in_changes_between_members_as_percent_of_their_mean_size": null}, "HSE06 against r²SCAN": {"on_each_member's_sign": {"agree": 5, "disagree": 0}, "on_each_pair's_order": {"agree": 3, "disagree": 0, "too_close_to_tell": 7}, "mean_difference": 0.06, "mean_absolute_difference_as_percent_of_the_mean_size": 1.1, "mean_absolute_difference_in_changes_between_members_as_percent_of_their_mean_size": null}}}, {"quantity": "the mean over a film of the size of ¹⁷O's C_Q at a hydroxyl's O at charge −1 (with two electrons trapped on metals), in MHz", "methods_and_checks": ["Plane-wave PAW DFT in VASP 6.6.1, with the potentials In_d, Ga_d_GW, Zn, O and H, at 450 eV, in a periodic amorphous cell of about 72 metal atoms, made self-consistent at the one k-point (¼, ¼, ¼). Each run begins with a rough one in PBEsol, which in a charged cell gives a BRMIX warning, as it starts from neutral atoms. Every run is a single point at a structure that r²SCAN relaxed in our DFT code, in a cell that a learned potential had quenched. A defect's structure is a minimum from a search about one site. It needn't be the lowest there, nor its charge the stable one. The cell has one defect for about 100 O, and a uniform background cancels any charge. Its O are matched to the perfect film's by the least movement, which also names any vacant site, and a distance from the defect is from the nearest of that site and its H. r²SCAN and LAK are meta-GGAs, and HSE06 is a screened hybrid. A quadrupole coupling, as NMR sees it, is C_Q = eQV_zz/h, where V_zz is the largest principal value in size of the electric field gradient at the nucleus, with the atoms at rest and no spin. η is that tensor's asymmetry, from 0 to 1, and near 1 the sign of C_Q means little. Q is 2.85783 for ²H, −25.58 for ¹⁷O, 772 for ¹¹⁵In, 107 for ⁷¹Ga and 122 for ⁶⁷Zn, in mb (Pyykkö, Mol. Phys. 116, 1328, 2018), the last good to 8%. The cores are frozen, so their polarisation is left out. The atoms described are any H, any hydroxyl's O, the nearest metal to any H on metal and, where electrons are trapped, the nearby metal or pair of metals whose spheres gain most s electrons in r²SCAN. Beside an H, those must also match the metals that hold the electrons in our DFT code. If that leaves no O or no metal, the most changed one is added, which is that within 4 Å whose 1s level the defect moves most, up or down. In, Ga and Zn count as bonded to O within 2.65, 2.35 and 2.5 Å, and to H within 2.45, 2.2 and 2.25, and H to O within 1.3. Against PySCF's r²SCAN with all electrons in 11 small molecules, the gradients at In, Ga and Zn were on average 10 to 12% too small with the usual potentials, and 2 to 4% with semicore ones, which free the next s and p shells. With either they were about 4% too small at O, and 3% too large at H. In four cells of amorphous InGaZnO₄, semicore potentials raised In's by 10%, Ga's by 9% and Zn's by 4%. No value here is corrected for that. In five defects' cells with the usual potentials, a cutoff of 600 eV or four k-points moved an element's in r²SCAN by under 1% on average. No larger cell was tried, and no second code has repeated a film. Against seven measured couplings of Zn, Ga and O in crystalline oxides and hydroxides, r²SCAN's median miss was 20%, which misses our bar of 15%, LAK's 20% and HSE06's 18%. r²SCAN's were 20 to 26% too small at three Ga, 43% at the one Zn, and up to 17% too large at three O. With semicore potentials, which we tried afterwards, its median miss was 18%. We found none at In or H, or in a film. Sites with no such form, which can be most of them, give no value. Two sites that lead to one form count once, and a quantity is over those that have it in all its methods. The methods share their atoms, so they can agree on a difference that is only the sample's scatter."], "members": [{"member": "In:Ga:Zn = 0:1:2, cooled at 30 K/ps", "note": "Over 32 values, with a standard error of about 0.22. In 32, the form is of a sort that in HSE06 is almost never as stable as charge +1, except in Ga-rich films with no In. In 17, the form leaves a lasting rearrangement of the film. In 10, the form lies over another that a wider search found at its site. In 7, the form is shallow in r²SCAN, and may ionise in a larger cell. In 1, the form relaxes to another structure in HSE06.", "r²SCAN": 5.71, "LAK": 5.83, "HSE06": 5.79}, {"member": "In:Ga:Zn = 1:3:6, cooled at 10 K/ps", "note": "Over 32 values, with a standard error of about 0.16. In 32, the form is of a sort that in HSE06 is almost never as stable as charge +1, except in Ga-rich films with no In. In 4, the form lies over another that a wider search found at its site. In 9, the form is shallow in r²SCAN, and may ionise in a larger cell. In 15, the form leaves a lasting rearrangement of the film.", "r²SCAN": 5.4, "LAK": 5.63, "HSE06": 5.47}, {"member": "In:Ga:Zn = 1:1:2, cooled at 30 K/ps", "note": "Over 33 values, with a standard error of about 0.18. In 20, the form leaves a lasting rearrangement of the film. In 33, the form is of a sort that in HSE06 is almost never as stable as charge +1, except in Ga-rich films with no In. In 1, the form relaxes to another structure in HSE06. In 17, the form is shallow in r²SCAN, and may ionise in a larger cell. In 8, the form lies over another that a wider search found at its site.", "r²SCAN": 5.43, "LAK": 5.66, "HSE06": 5.49}, {"member": "In:Ga:Zn = 2:1:2, cooled at 10 K/ps", "note": "Over 30 values, with a standard error of about 0.20. In 19, the form is shallow in r²SCAN, and may ionise in a larger cell. In 19, the form leaves a lasting rearrangement of the film. In 30, the form is of a sort that in HSE06 is almost never as stable as charge +1, except in Ga-rich films with no In. In 6, the form lies over another that a wider search found at its site. In 2, the form relaxes to another structure in HSE06.", "r²SCAN": 5.35, "LAK": 5.58, "HSE06": 5.39}, {"member": "In:Ga:Zn = 3:1:2, cooled at 10 K/ps", "note": "Over 28 values, with a standard error of about 0.18. In 20, the form is shallow in r²SCAN, and may ionise in a larger cell. In 28, the form is of a sort that in HSE06 is almost never as stable as charge +1, except in Ga-rich films with no In. In 11, the form leaves a lasting rearrangement of the film. In 3, the form relaxes to another structure in HSE06. In 3, the form lies over another that a wider search found at its site.", "r²SCAN": 5.68, "LAK": 5.91, "HSE06": 5.71}], "agreement": {"margin": 0.31, "all methods": {"on_each_member's_sign": {"agree": 5, "disagree": 0}, "on_each_pair's_order": {"agree": 1, "disagree": 0, "too_close_to_tell": 9}}, "LAK against r²SCAN": {"on_each_member's_sign": {"agree": 5, "disagree": 0}, "on_each_pair's_order": {"agree": 1, "disagree": 0, "too_close_to_tell": 9}, "mean_difference": 0.208, "mean_absolute_difference_as_percent_of_the_mean_size": 3.8, "mean_absolute_difference_in_changes_between_members_as_percent_of_their_mean_size": null}, "HSE06 against r²SCAN": {"on_each_member's_sign": {"agree": 5, "disagree": 0}, "on_each_pair's_order": {"agree": 2, "disagree": 0, "too_close_to_tell": 8}, "mean_difference": 0.056, "mean_absolute_difference_as_percent_of_the_mean_size": 1.0, "mean_absolute_difference_in_changes_between_members_as_percent_of_their_mean_size": null}}}, {"quantity": "the mean over a film of the size of ¹⁷O's C_Q at the most changed O within 4 Å at charge −1, in MHz", "methods_and_checks": ["Plane-wave PAW DFT in VASP 6.6.1, with the potentials In_d, Ga_d_GW, Zn, O and H, at 450 eV, in a periodic amorphous cell of about 72 metal atoms, made self-consistent at the one k-point (¼, ¼, ¼). Each run begins with a rough one in PBEsol, which in a charged cell gives a BRMIX warning, as it starts from neutral atoms. Every run is a single point at a structure that r²SCAN relaxed in our DFT code, in a cell that a learned potential had quenched. A defect's structure is a minimum from a search about one site. It needn't be the lowest there, nor its charge the stable one. The cell has one defect for about 100 O, and a uniform background cancels any charge. Its O are matched to the perfect film's by the least movement, which also names any vacant site, and a distance from the defect is from the nearest of that site and its H. r²SCAN and LAK are meta-GGAs, and HSE06 is a screened hybrid. A quadrupole coupling, as NMR sees it, is C_Q = eQV_zz/h, where V_zz is the largest principal value in size of the electric field gradient at the nucleus, with the atoms at rest and no spin. η is that tensor's asymmetry, from 0 to 1, and near 1 the sign of C_Q means little. Q is 2.85783 for ²H, −25.58 for ¹⁷O, 772 for ¹¹⁵In, 107 for ⁷¹Ga and 122 for ⁶⁷Zn, in mb (Pyykkö, Mol. Phys. 116, 1328, 2018), the last good to 8%. The cores are frozen, so their polarisation is left out. The atoms described are any H, any hydroxyl's O, the nearest metal to any H on metal and, where electrons are trapped, the nearby metal or pair of metals whose spheres gain most s electrons in r²SCAN. Beside an H, those must also match the metals that hold the electrons in our DFT code. If that leaves no O or no metal, the most changed one is added, which is that within 4 Å whose 1s level the defect moves most, up or down. In, Ga and Zn count as bonded to O within 2.65, 2.35 and 2.5 Å, and to H within 2.45, 2.2 and 2.25, and H to O within 1.3. Against PySCF's r²SCAN with all electrons in 11 small molecules, the gradients at In, Ga and Zn were on average 10 to 12% too small with the usual potentials, and 2 to 4% with semicore ones, which free the next s and p shells. With either they were about 4% too small at O, and 3% too large at H. In four cells of amorphous InGaZnO₄, semicore potentials raised In's by 10%, Ga's by 9% and Zn's by 4%. No value here is corrected for that. In five defects' cells with the usual potentials, a cutoff of 600 eV or four k-points moved an element's in r²SCAN by under 1% on average. No larger cell was tried, and no second code has repeated a film. Against seven measured couplings of Zn, Ga and O in crystalline oxides and hydroxides, r²SCAN's median miss was 20%, which misses our bar of 15%, LAK's 20% and HSE06's 18%. r²SCAN's were 20 to 26% too small at three Ga, 43% at the one Zn, and up to 17% too large at three O. With semicore potentials, which we tried afterwards, its median miss was 18%. We found none at In or H, or in a film. Sites with no such form, which can be most of them, give no value. Two sites that lead to one form count once, and a quantity is over those that have it in all its methods. The methods share their atoms, so they can agree on a difference that is only the sample's scatter."], "members": [{"member": "In:Ga:Zn = 0:1:2, cooled at 30 K/ps", "note": "Over 29 values, with a standard error of about 0.28. In 29, the form is of a sort that usually isn't the lowest at this charge. In 13, the form leaves a lasting rearrangement of the film. In 1, the form lies over another that a wider search found at its site."}, {"member": "In:Ga:Zn = 1:3:6, cooled at 10 K/ps", "note": "Over 32 values, with a standard error of about 0.21. In 32, the form is of a sort that usually isn't the lowest at this charge. In 10, the form leaves a lasting rearrangement of the film.", "r²SCAN": 3.81, "LAK": 3.58, "HSE06": 3.95}, {"member": "In:Ga:Zn = 1:1:2, cooled at 30 K/ps", "note": "Over 33 values, with a standard error of about 0.22. In 33, the form is of a sort that usually isn't the lowest at this charge. In 13, the form leaves a lasting rearrangement of the film. In 1, the form lies over another that a wider search found at its site.", "r²SCAN": 3.5, "LAK": 3.28, "HSE06": 3.66}, {"member": "In:Ga:Zn = 2:1:2, cooled at 10 K/ps", "note": "Over 28 values, with a standard error of about 0.20. In 28, the form is of a sort that usually isn't the lowest at this charge. In 8, the form leaves a lasting rearrangement of the film. In 1, the form relaxes to another structure in HSE06.", "r²SCAN": 3.88, "LAK": 3.65, "HSE06": 4.03}, {"member": "In:Ga:Zn = 3:1:2, cooled at 10 K/ps", "note": "Over 28 values, with a standard error of about 0.22. In 28, the form is of a sort that usually isn't the lowest at this charge. In 8, the form leaves a lasting rearrangement of the film. In 2, the form relaxes to another structure in HSE06.", "r²SCAN": 3.86, "LAK": 3.62, "HSE06": 4.04}]}, {"quantity": "the mean over a film of the size of ⁶⁷Zn's C_Q at a metal with a share of the trapped electrons at charge −1 (with two electrons trapped on metals), in MHz", "methods_and_checks": ["Plane-wave PAW DFT in VASP 6.6.1, with the potentials In_d, Ga_d_GW, Zn, O and H, at 450 eV, in a periodic amorphous cell of about 72 metal atoms, made self-consistent at the one k-point (¼, ¼, ¼). Each run begins with a rough one in PBEsol, which in a charged cell gives a BRMIX warning, as it starts from neutral atoms. Every run is a single point at a structure that r²SCAN relaxed in our DFT code, in a cell that a learned potential had quenched. A defect's structure is a minimum from a search about one site. It needn't be the lowest there, nor its charge the stable one. The cell has one defect for about 100 O, and a uniform background cancels any charge. Its O are matched to the perfect film's by the least movement, which also names any vacant site, and a distance from the defect is from the nearest of that site and its H. r²SCAN and LAK are meta-GGAs, and HSE06 is a screened hybrid. A quadrupole coupling, as NMR sees it, is C_Q = eQV_zz/h, where V_zz is the largest principal value in size of the electric field gradient at the nucleus, with the atoms at rest and no spin. η is that tensor's asymmetry, from 0 to 1, and near 1 the sign of C_Q means little. Q is 2.85783 for ²H, −25.58 for ¹⁷O, 772 for ¹¹⁵In, 107 for ⁷¹Ga and 122 for ⁶⁷Zn, in mb (Pyykkö, Mol. Phys. 116, 1328, 2018), the last good to 8%. The cores are frozen, so their polarisation is left out. The atoms described are any H, any hydroxyl's O, the nearest metal to any H on metal and, where electrons are trapped, the nearby metal or pair of metals whose spheres gain most s electrons in r²SCAN. Beside an H, those must also match the metals that hold the electrons in our DFT code. If that leaves no O or no metal, the most changed one is added, which is that within 4 Å whose 1s level the defect moves most, up or down. In, Ga and Zn count as bonded to O within 2.65, 2.35 and 2.5 Å, and to H within 2.45, 2.2 and 2.25, and H to O within 1.3. Against PySCF's r²SCAN with all electrons in 11 small molecules, the gradients at In, Ga and Zn were on average 10 to 12% too small with the usual potentials, and 2 to 4% with semicore ones, which free the next s and p shells. With either they were about 4% too small at O, and 3% too large at H. In four cells of amorphous InGaZnO₄, semicore potentials raised In's by 10%, Ga's by 9% and Zn's by 4%. No value here is corrected for that. In five defects' cells with the usual potentials, a cutoff of 600 eV or four k-points moved an element's in r²SCAN by under 1% on average. No larger cell was tried, and no second code has repeated a film. Against seven measured couplings of Zn, Ga and O in crystalline oxides and hydroxides, r²SCAN's median miss was 20%, which misses our bar of 15%, LAK's 20% and HSE06's 18%. r²SCAN's were 20 to 26% too small at three Ga, 43% at the one Zn, and up to 17% too large at three O. With semicore potentials, which we tried afterwards, its median miss was 18%. We found none at In or H, or in a film. Sites with no such form, which can be most of them, give no value. Two sites that lead to one form count once, and a quantity is over those that have it in all its methods. The methods share their atoms, so they can agree on a difference that is only the sample's scatter."], "members": [{"member": "In:Ga:Zn = 0:1:2, cooled at 30 K/ps", "note": "Over 38 values, with a standard error of about 1.5. In 38, the form is of a sort that in HSE06 is almost never as stable as charge +1, except in Ga-rich films with no In. In 22, the form leaves a lasting rearrangement of the film. In 12, the form lies over another that a wider search found at its site. In 8, the form is shallow in r²SCAN, and may ionise in a larger cell.", "r²SCAN": 25.8, "LAK": 26.5, "HSE06": 27.1}, {"member": "In:Ga:Zn = 1:3:6, cooled at 10 K/ps", "note": "Over 29 values, with a standard error of about 1.5. In 9, the form is shallow in r²SCAN, and may ionise in a larger cell. In 29, the form is of a sort that in HSE06 is almost never as stable as charge +1, except in Ga-rich films with no In. In 16, the form leaves a lasting rearrangement of the film. In 4, the form lies over another that a wider search found at its site.", "r²SCAN": 20.5, "LAK": 21.1}, {"member": "In:Ga:Zn = 1:1:2, cooled at 30 K/ps", "note": "Over 11 values, with a standard error of about 1.9. In 5, the form lies over another that a wider search found at its site. In 11, the form is of a sort that in HSE06 is almost never as stable as charge +1, except in Ga-rich films with no In. In 7, the form leaves a lasting rearrangement of the film. In 3, the form is shallow in r²SCAN, and may ionise in a larger cell.", "r²SCAN": 21.7, "LAK": 22.3, "HSE06": 22.6}, {"member": "In:Ga:Zn = 2:1:2, cooled at 10 K/ps", "note": "Over 13 values, with a standard error of about 1.7. In 8, the form is shallow in r²SCAN, and may ionise in a larger cell. In 13, the form is of a sort that in HSE06 is almost never as stable as charge +1, except in Ga-rich films with no In. In 9, the form leaves a lasting rearrangement of the film. In 2, the form lies over another that a wider search found at its site.", "r²SCAN": 20.9, "HSE06": 21.7}]}, {"quantity": "the mean over a film of the size of ⁶⁷Zn's C_Q at the most changed metal within 4 Å at charge +1, in MHz", "methods_and_checks": ["Plane-wave PAW DFT in VASP 6.6.1, with the potentials In_d, Ga_d_GW, Zn, O and H, at 450 eV, in a periodic amorphous cell of about 72 metal atoms, made self-consistent at the one k-point (¼, ¼, ¼). Each run begins with a rough one in PBEsol, which in a charged cell gives a BRMIX warning, as it starts from neutral atoms. Every run is a single point at a structure that r²SCAN relaxed in our DFT code, in a cell that a learned potential had quenched. A defect's structure is a minimum from a search about one site. It needn't be the lowest there, nor its charge the stable one. The cell has one defect for about 100 O, and a uniform background cancels any charge. Its O are matched to the perfect film's by the least movement, which also names any vacant site, and a distance from the defect is from the nearest of that site and its H. r²SCAN and LAK are meta-GGAs, and HSE06 is a screened hybrid. A quadrupole coupling, as NMR sees it, is C_Q = eQV_zz/h, where V_zz is the largest principal value in size of the electric field gradient at the nucleus, with the atoms at rest and no spin. η is that tensor's asymmetry, from 0 to 1, and near 1 the sign of C_Q means little. Q is 2.85783 for ²H, −25.58 for ¹⁷O, 772 for ¹¹⁵In, 107 for ⁷¹Ga and 122 for ⁶⁷Zn, in mb (Pyykkö, Mol. Phys. 116, 1328, 2018), the last good to 8%. The cores are frozen, so their polarisation is left out. The atoms described are any H, any hydroxyl's O, the nearest metal to any H on metal and, where electrons are trapped, the nearby metal or pair of metals whose spheres gain most s electrons in r²SCAN. Beside an H, those must also match the metals that hold the electrons in our DFT code. If that leaves no O or no metal, the most changed one is added, which is that within 4 Å whose 1s level the defect moves most, up or down. In, Ga and Zn count as bonded to O within 2.65, 2.35 and 2.5 Å, and to H within 2.45, 2.2 and 2.25, and H to O within 1.3. Against PySCF's r²SCAN with all electrons in 11 small molecules, the gradients at In, Ga and Zn were on average 10 to 12% too small with the usual potentials, and 2 to 4% with semicore ones, which free the next s and p shells. With either they were about 4% too small at O, and 3% too large at H. In four cells of amorphous InGaZnO₄, semicore potentials raised In's by 10%, Ga's by 9% and Zn's by 4%. No value here is corrected for that. In five defects' cells with the usual potentials, a cutoff of 600 eV or four k-points moved an element's in r²SCAN by under 1% on average. No larger cell was tried, and no second code has repeated a film. Against seven measured couplings of Zn, Ga and O in crystalline oxides and hydroxides, r²SCAN's median miss was 20%, which misses our bar of 15%, LAK's 20% and HSE06's 18%. r²SCAN's were 20 to 26% too small at three Ga, 43% at the one Zn, and up to 17% too large at three O. With semicore potentials, which we tried afterwards, its median miss was 18%. We found none at In or H, or in a film. Sites with no such form, which can be most of them, give no value. Two sites that lead to one form count once, and a quantity is over those that have it in all its methods. The methods share their atoms, so they can agree on a difference that is only the sample's scatter."], "members": [{"member": "In:Ga:Zn = 0:1:2, cooled at 30 K/ps", "note": "Over 17 values, with a standard error of about 2.4. In 8, the form leaves a lasting rearrangement of the film.", "r²SCAN": 25.0, "LAK": 25.4, "HSE06": 25.7}, {"member": "In:Ga:Zn = 1:3:6, cooled at 10 K/ps", "note": "Over 22 values, with a standard error of about 3.1. In 7, the form leaves a lasting rearrangement of the film. In 1, the form relaxes to another structure in HSE06.", "r²SCAN": 29.9, "LAK": 30.3, "HSE06": 30.6}, {"member": "In:Ga:Zn = 1:1:2, cooled at 30 K/ps", "note": "Over 17 values, with a standard error of about 2.2. In 3, the form lies over another that a wider search found at its site. In 4, the form leaves a lasting rearrangement of the film.", "r²SCAN": 23.0, "LAK": 23.4, "HSE06": 23.6}, {"member": "In:Ga:Zn = 2:1:2, cooled at 10 K/ps", "note": "Over 14 values, with a standard error of about 1.5. In 2, the form lies over another that a wider search found at its site. In 1, the form relaxes to another structure in HSE06. In 3, the form leaves a lasting rearrangement of the film.", "r²SCAN": 21.8, "LAK": 22.2, "HSE06": 22.4}, {"member": "In:Ga:Zn = 3:1:2, cooled at 10 K/ps", "note": "Over 11 values, with a standard error of about 1.7. In 2, the form leaves a lasting rearrangement of the film. In 1, the form lies over another that a wider search found at its site.", "LAK": 22.3, "HSE06": 22.5}]}, {"quantity": "the mean over a film of the size of ⁶⁷Zn's C_Q at the nearest metal to an H on metal at charge −1, in MHz", "methods_and_checks": ["Plane-wave PAW DFT in VASP 6.6.1, with the potentials In_d, Ga_d_GW, Zn, O and H, at 450 eV, in a periodic amorphous cell of about 72 metal atoms, made self-consistent at the one k-point (¼, ¼, ¼). Each run begins with a rough one in PBEsol, which in a charged cell gives a BRMIX warning, as it starts from neutral atoms. Every run is a single point at a structure that r²SCAN relaxed in our DFT code, in a cell that a learned potential had quenched. A defect's structure is a minimum from a search about one site. It needn't be the lowest there, nor its charge the stable one. The cell has one defect for about 100 O, and a uniform background cancels any charge. Its O are matched to the perfect film's by the least movement, which also names any vacant site, and a distance from the defect is from the nearest of that site and its H. r²SCAN and LAK are meta-GGAs, and HSE06 is a screened hybrid. A quadrupole coupling, as NMR sees it, is C_Q = eQV_zz/h, where V_zz is the largest principal value in size of the electric field gradient at the nucleus, with the atoms at rest and no spin. η is that tensor's asymmetry, from 0 to 1, and near 1 the sign of C_Q means little. Q is 2.85783 for ²H, −25.58 for ¹⁷O, 772 for ¹¹⁵In, 107 for ⁷¹Ga and 122 for ⁶⁷Zn, in mb (Pyykkö, Mol. Phys. 116, 1328, 2018), the last good to 8%. The cores are frozen, so their polarisation is left out. The atoms described are any H, any hydroxyl's O, the nearest metal to any H on metal and, where electrons are trapped, the nearby metal or pair of metals whose spheres gain most s electrons in r²SCAN. Beside an H, those must also match the metals that hold the electrons in our DFT code. If that leaves no O or no metal, the most changed one is added, which is that within 4 Å whose 1s level the defect moves most, up or down. In, Ga and Zn count as bonded to O within 2.65, 2.35 and 2.5 Å, and to H within 2.45, 2.2 and 2.25, and H to O within 1.3. Against PySCF's r²SCAN with all electrons in 11 small molecules, the gradients at In, Ga and Zn were on average 10 to 12% too small with the usual potentials, and 2 to 4% with semicore ones, which free the next s and p shells. With either they were about 4% too small at O, and 3% too large at H. In four cells of amorphous InGaZnO₄, semicore potentials raised In's by 10%, Ga's by 9% and Zn's by 4%. No value here is corrected for that. In five defects' cells with the usual potentials, a cutoff of 600 eV or four k-points moved an element's in r²SCAN by under 1% on average. No larger cell was tried, and no second code has repeated a film. Against seven measured couplings of Zn, Ga and O in crystalline oxides and hydroxides, r²SCAN's median miss was 20%, which misses our bar of 15%, LAK's 20% and HSE06's 18%. r²SCAN's were 20 to 26% too small at three Ga, 43% at the one Zn, and up to 17% too large at three O. With semicore potentials, which we tried afterwards, its median miss was 18%. We found none at In or H, or in a film. Sites with no such form, which can be most of them, give no value. Two sites that lead to one form count once, and a quantity is over those that have it in all its methods. The methods share their atoms, so they can agree on a difference that is only the sample's scatter."], "members": [{"member": "In:Ga:Zn = 0:1:2, cooled at 30 K/ps", "note": "Over 22 values, with a standard error of about 1.5. In 22, the form is of a sort that usually isn't the lowest at this charge. In 10, the form leaves a lasting rearrangement of the film. In 1, the form lies over another that a wider search found at its site."}, {"member": "In:Ga:Zn = 1:3:6, cooled at 10 K/ps", "note": "Over 23 values, with a standard error of about 1.7. In 23, the form is of a sort that usually isn't the lowest at this charge. In 9, the form leaves a lasting rearrangement of the film.", "HSE06": 21.6}, {"member": "In:Ga:Zn = 1:1:2, cooled at 30 K/ps", "note": "Over 22 values, with a standard error of about 2.0. In 22, the form is of a sort that usually isn't the lowest at this charge. In 8, the form leaves a lasting rearrangement of the film. In 1, the form lies over another that a wider search found at its site."}, {"member": "In:Ga:Zn = 2:1:2, cooled at 10 K/ps", "note": "Over 16 values, with a standard error of about 2.1. In 16, the form is of a sort that usually isn't the lowest at this charge. In 4, the form leaves a lasting rearrangement of the film."}, {"member": "In:Ga:Zn = 3:1:2, cooled at 10 K/ps", "note": "Over 13 values, with a standard error of about 1.3. In 13, the form is of a sort that usually isn't the lowest at this charge. In 4, the form leaves a lasting rearrangement of the film. In 1, the form relaxes to another structure in HSE06.", "r²SCAN": 14.9, "LAK": 15.2, "HSE06": 15.5}]}, {"quantity": "the mean over a film of the size of ⁷¹Ga's C_Q at a metal with a share of the trapped electrons at charge −1 (with two electrons trapped on metals), in MHz", "methods_and_checks": ["Plane-wave PAW DFT in VASP 6.6.1, with the potentials In_d, Ga_d_GW, Zn, O and H, at 450 eV, in a periodic amorphous cell of about 72 metal atoms, made self-consistent at the one k-point (¼, ¼, ¼). Each run begins with a rough one in PBEsol, which in a charged cell gives a BRMIX warning, as it starts from neutral atoms. Every run is a single point at a structure that r²SCAN relaxed in our DFT code, in a cell that a learned potential had quenched. A defect's structure is a minimum from a search about one site. It needn't be the lowest there, nor its charge the stable one. The cell has one defect for about 100 O, and a uniform background cancels any charge. Its O are matched to the perfect film's by the least movement, which also names any vacant site, and a distance from the defect is from the nearest of that site and its H. r²SCAN and LAK are meta-GGAs, and HSE06 is a screened hybrid. A quadrupole coupling, as NMR sees it, is C_Q = eQV_zz/h, where V_zz is the largest principal value in size of the electric field gradient at the nucleus, with the atoms at rest and no spin. η is that tensor's asymmetry, from 0 to 1, and near 1 the sign of C_Q means little. Q is 2.85783 for ²H, −25.58 for ¹⁷O, 772 for ¹¹⁵In, 107 for ⁷¹Ga and 122 for ⁶⁷Zn, in mb (Pyykkö, Mol. Phys. 116, 1328, 2018), the last good to 8%. The cores are frozen, so their polarisation is left out. The atoms described are any H, any hydroxyl's O, the nearest metal to any H on metal and, where electrons are trapped, the nearby metal or pair of metals whose spheres gain most s electrons in r²SCAN. Beside an H, those must also match the metals that hold the electrons in our DFT code. If that leaves no O or no metal, the most changed one is added, which is that within 4 Å whose 1s level the defect moves most, up or down. In, Ga and Zn count as bonded to O within 2.65, 2.35 and 2.5 Å, and to H within 2.45, 2.2 and 2.25, and H to O within 1.3. Against PySCF's r²SCAN with all electrons in 11 small molecules, the gradients at In, Ga and Zn were on average 10 to 12% too small with the usual potentials, and 2 to 4% with semicore ones, which free the next s and p shells. With either they were about 4% too small at O, and 3% too large at H. In four cells of amorphous InGaZnO₄, semicore potentials raised In's by 10%, Ga's by 9% and Zn's by 4%. No value here is corrected for that. In five defects' cells with the usual potentials, a cutoff of 600 eV or four k-points moved an element's in r²SCAN by under 1% on average. No larger cell was tried, and no second code has repeated a film. Against seven measured couplings of Zn, Ga and O in crystalline oxides and hydroxides, r²SCAN's median miss was 20%, which misses our bar of 15%, LAK's 20% and HSE06's 18%. r²SCAN's were 20 to 26% too small at three Ga, 43% at the one Zn, and up to 17% too large at three O. With semicore potentials, which we tried afterwards, its median miss was 18%. We found none at In or H, or in a film. Sites with no such form, which can be most of them, give no value. Two sites that lead to one form count once, and a quantity is over those that have it in all its methods. The methods share their atoms, so they can agree on a difference that is only the sample's scatter."], "members": [{"member": "In:Ga:Zn = 0:1:2, cooled at 30 K/ps", "note": "Over 18 values, with a standard error of about 1.2. In 18, the form is of a sort that in HSE06 is almost never as stable as charge +1, except in Ga-rich films with no In. In 11, the form leaves a lasting rearrangement of the film. In 3, the form is shallow in r²SCAN, and may ionise in a larger cell. In 4, the form lies over another that a wider search found at its site. In 2, the form relaxes to another structure in HSE06.", "LAK": 22.5, "HSE06": 22.7}, {"member": "In:Ga:Zn = 1:3:6, cooled at 10 K/ps", "note": "Over 11 values, with a standard error of about 1.4. In 2, the form lies over another that a wider search found at its site. In 11, the form is of a sort that in HSE06 is almost never as stable as charge +1, except in Ga-rich films with no In. In 3, the form leaves a lasting rearrangement of the film. In 1, the form is shallow in r²SCAN, and may ionise in a larger cell.", "r²SCAN": 19.5, "LAK": 20.9, "HSE06": 20.6}, {"member": "In:Ga:Zn = 1:1:2, cooled at 30 K/ps", "note": "Over 8 values, with a standard error of about 2.3. In 6, the form leaves a lasting rearrangement of the film. In 8, the form is of a sort that in HSE06 is almost never as stable as charge +1, except in Ga-rich films with no In. In 1, the form relaxes to another structure in HSE06. In 2, the form is shallow in r²SCAN, and may ionise in a larger cell.", "LAK": 22.0, "HSE06": 22.3}, {"member": "In:Ga:Zn = 2:1:2, cooled at 10 K/ps", "note": "Over 4 values, with a standard error of about 3.2. In 1, the form is shallow in r²SCAN, and may ionise in a larger cell. In 3, the form leaves a lasting rearrangement of the film. In 4, the form is of a sort that in HSE06 is almost never as stable as charge +1, except in Ga-rich films with no In.", "r²SCAN": 15.2, "LAK": 16.0}, {"member": "In:Ga:Zn = 3:1:2, cooled at 10 K/ps", "note": "Over 7 values, with a standard error of about 2.6. In 7, the form is of a sort that in HSE06 is almost never as stable as charge +1, except in Ga-rich films with no In. In 5, the form is shallow in r²SCAN, and may ionise in a larger cell. In 3, the form lies over another that a wider search found at its site. In 1, the form leaves a lasting rearrangement of the film.", "LAK": 20.4, "HSE06": 20.3}]}, {"quantity": "the mean over a film of the size of ⁷¹Ga's C_Q at the most changed metal within 4 Å at charge +1, in MHz", "methods_and_checks": ["Plane-wave PAW DFT in VASP 6.6.1, with the potentials In_d, Ga_d_GW, Zn, O and H, at 450 eV, in a periodic amorphous cell of about 72 metal atoms, made self-consistent at the one k-point (¼, ¼, ¼). Each run begins with a rough one in PBEsol, which in a charged cell gives a BRMIX warning, as it starts from neutral atoms. Every run is a single point at a structure that r²SCAN relaxed in our DFT code, in a cell that a learned potential had quenched. A defect's structure is a minimum from a search about one site. It needn't be the lowest there, nor its charge the stable one. The cell has one defect for about 100 O, and a uniform background cancels any charge. Its O are matched to the perfect film's by the least movement, which also names any vacant site, and a distance from the defect is from the nearest of that site and its H. r²SCAN and LAK are meta-GGAs, and HSE06 is a screened hybrid. A quadrupole coupling, as NMR sees it, is C_Q = eQV_zz/h, where V_zz is the largest principal value in size of the electric field gradient at the nucleus, with the atoms at rest and no spin. η is that tensor's asymmetry, from 0 to 1, and near 1 the sign of C_Q means little. Q is 2.85783 for ²H, −25.58 for ¹⁷O, 772 for ¹¹⁵In, 107 for ⁷¹Ga and 122 for ⁶⁷Zn, in mb (Pyykkö, Mol. Phys. 116, 1328, 2018), the last good to 8%. The cores are frozen, so their polarisation is left out. The atoms described are any H, any hydroxyl's O, the nearest metal to any H on metal and, where electrons are trapped, the nearby metal or pair of metals whose spheres gain most s electrons in r²SCAN. Beside an H, those must also match the metals that hold the electrons in our DFT code. If that leaves no O or no metal, the most changed one is added, which is that within 4 Å whose 1s level the defect moves most, up or down. In, Ga and Zn count as bonded to O within 2.65, 2.35 and 2.5 Å, and to H within 2.45, 2.2 and 2.25, and H to O within 1.3. Against PySCF's r²SCAN with all electrons in 11 small molecules, the gradients at In, Ga and Zn were on average 10 to 12% too small with the usual potentials, and 2 to 4% with semicore ones, which free the next s and p shells. With either they were about 4% too small at O, and 3% too large at H. In four cells of amorphous InGaZnO₄, semicore potentials raised In's by 10%, Ga's by 9% and Zn's by 4%. No value here is corrected for that. In five defects' cells with the usual potentials, a cutoff of 600 eV or four k-points moved an element's in r²SCAN by under 1% on average. No larger cell was tried, and no second code has repeated a film. Against seven measured couplings of Zn, Ga and O in crystalline oxides and hydroxides, r²SCAN's median miss was 20%, which misses our bar of 15%, LAK's 20% and HSE06's 18%. r²SCAN's were 20 to 26% too small at three Ga, 43% at the one Zn, and up to 17% too large at three O. With semicore potentials, which we tried afterwards, its median miss was 18%. We found none at In or H, or in a film. Sites with no such form, which can be most of them, give no value. Two sites that lead to one form count once, and a quantity is over those that have it in all its methods. The methods share their atoms, so they can agree on a difference that is only the sample's scatter."], "members": [{"member": "In:Ga:Zn = 0:1:2, cooled at 30 K/ps", "note": "Over 10 values, with a standard error of about 2.7. In 6, the form leaves a lasting rearrangement of the film. In 1, the form lies over another that a wider search found at its site.", "LAK": 16.2, "HSE06": 16.7}, {"member": "In:Ga:Zn = 1:3:6, cooled at 10 K/ps", "note": "Over 6 values, with a standard error of about 3.0. In 1, the form leaves a lasting rearrangement of the film. In 1, the form lies over another that a wider search found at its site.", "r²SCAN": 16.9, "LAK": 17.1}, {"member": "In:Ga:Zn = 1:1:2, cooled at 30 K/ps", "note": "Over 11 values, with a standard error of about 1.8. In 1, the form leaves a lasting rearrangement of the film.", "r²SCAN": 17.1, "LAK": 17.2, "HSE06": 17.9}, {"member": "In:Ga:Zn = 3:1:2, cooled at 10 K/ps", "note": "Over 7 values, with a standard error of about 2.6. In 1, the form leaves a lasting rearrangement of the film. In 1, the form lies over another that a wider search found at its site. In 1, the form relaxes to another structure in HSE06.", "r²SCAN": 16.9, "LAK": 17.0}]}, {"quantity": "the mean over a film of the size of ⁷¹Ga's C_Q at the nearest metal to an H on metal at charge −1, in MHz", "methods_and_checks": ["Plane-wave PAW DFT in VASP 6.6.1, with the potentials In_d, Ga_d_GW, Zn, O and H, at 450 eV, in a periodic amorphous cell of about 72 metal atoms, made self-consistent at the one k-point (¼, ¼, ¼). Each run begins with a rough one in PBEsol, which in a charged cell gives a BRMIX warning, as it starts from neutral atoms. Every run is a single point at a structure that r²SCAN relaxed in our DFT code, in a cell that a learned potential had quenched. A defect's structure is a minimum from a search about one site. It needn't be the lowest there, nor its charge the stable one. The cell has one defect for about 100 O, and a uniform background cancels any charge. Its O are matched to the perfect film's by the least movement, which also names any vacant site, and a distance from the defect is from the nearest of that site and its H. r²SCAN and LAK are meta-GGAs, and HSE06 is a screened hybrid. A quadrupole coupling, as NMR sees it, is C_Q = eQV_zz/h, where V_zz is the largest principal value in size of the electric field gradient at the nucleus, with the atoms at rest and no spin. η is that tensor's asymmetry, from 0 to 1, and near 1 the sign of C_Q means little. Q is 2.85783 for ²H, −25.58 for ¹⁷O, 772 for ¹¹⁵In, 107 for ⁷¹Ga and 122 for ⁶⁷Zn, in mb (Pyykkö, Mol. Phys. 116, 1328, 2018), the last good to 8%. The cores are frozen, so their polarisation is left out. The atoms described are any H, any hydroxyl's O, the nearest metal to any H on metal and, where electrons are trapped, the nearby metal or pair of metals whose spheres gain most s electrons in r²SCAN. Beside an H, those must also match the metals that hold the electrons in our DFT code. If that leaves no O or no metal, the most changed one is added, which is that within 4 Å whose 1s level the defect moves most, up or down. In, Ga and Zn count as bonded to O within 2.65, 2.35 and 2.5 Å, and to H within 2.45, 2.2 and 2.25, and H to O within 1.3. Against PySCF's r²SCAN with all electrons in 11 small molecules, the gradients at In, Ga and Zn were on average 10 to 12% too small with the usual potentials, and 2 to 4% with semicore ones, which free the next s and p shells. With either they were about 4% too small at O, and 3% too large at H. In four cells of amorphous InGaZnO₄, semicore potentials raised In's by 10%, Ga's by 9% and Zn's by 4%. No value here is corrected for that. In five defects' cells with the usual potentials, a cutoff of 600 eV or four k-points moved an element's in r²SCAN by under 1% on average. No larger cell was tried, and no second code has repeated a film. Against seven measured couplings of Zn, Ga and O in crystalline oxides and hydroxides, r²SCAN's median miss was 20%, which misses our bar of 15%, LAK's 20% and HSE06's 18%. r²SCAN's were 20 to 26% too small at three Ga, 43% at the one Zn, and up to 17% too large at three O. With semicore potentials, which we tried afterwards, its median miss was 18%. We found none at In or H, or in a film. Sites with no such form, which can be most of them, give no value. Two sites that lead to one form count once, and a quantity is over those that have it in all its methods. The methods share their atoms, so they can agree on a difference that is only the sample's scatter."], "members": [{"member": "In:Ga:Zn = 0:1:2, cooled at 30 K/ps", "note": "Over 7 values, with a standard error of about 3.9. In 7, the form is of a sort that usually isn't the lowest at this charge. In 3, the form leaves a lasting rearrangement of the film.", "r²SCAN": 22.1, "LAK": 22.2, "HSE06": 22.8}, {"member": "In:Ga:Zn = 1:3:6, cooled at 10 K/ps", "note": "Over 8 values, with a standard error of about 1.5. In 8, the form is of a sort that usually isn't the lowest at this charge. In 1, the form leaves a lasting rearrangement of the film."}, {"member": "In:Ga:Zn = 1:1:2, cooled at 30 K/ps", "note": "Over 9 values, with a standard error of about 0.7. In 9, the form is of a sort that usually isn't the lowest at this charge. In 3, the form leaves a lasting rearrangement of the film.", "HSE06": 18.0}, {"member": "In:Ga:Zn = 2:1:2, cooled at 10 K/ps", "note": "Over 5 values, with a standard error of about 2.7. In 5, the form is of a sort that usually isn't the lowest at this charge. In 2, the form leaves a lasting rearrangement of the film."}, {"member": "In:Ga:Zn = 3:1:2, cooled at 10 K/ps", "note": "Over 5 values, with a standard error of about 3.5. In 1, the form leaves a lasting rearrangement of the film. In 5, the form is of a sort that usually isn't the lowest at this charge. In 1, the form relaxes to another structure in HSE06."}]}, {"quantity": "the mean over a film of the size of ¹¹⁵In's C_Q at a metal with a share of the trapped electrons at charge −1 (with two electrons trapped on metals), in MHz", "methods_and_checks": ["Plane-wave PAW DFT in VASP 6.6.1, with the potentials In_d, Ga_d_GW, Zn, O and H, at 450 eV, in a periodic amorphous cell of about 72 metal atoms, made self-consistent at the one k-point (¼, ¼, ¼). Each run begins with a rough one in PBEsol, which in a charged cell gives a BRMIX warning, as it starts from neutral atoms. Every run is a single point at a structure that r²SCAN relaxed in our DFT code, in a cell that a learned potential had quenched. A defect's structure is a minimum from a search about one site. It needn't be the lowest there, nor its charge the stable one. The cell has one defect for about 100 O, and a uniform background cancels any charge. Its O are matched to the perfect film's by the least movement, which also names any vacant site, and a distance from the defect is from the nearest of that site and its H. r²SCAN and LAK are meta-GGAs, and HSE06 is a screened hybrid. A quadrupole coupling, as NMR sees it, is C_Q = eQV_zz/h, where V_zz is the largest principal value in size of the electric field gradient at the nucleus, with the atoms at rest and no spin. η is that tensor's asymmetry, from 0 to 1, and near 1 the sign of C_Q means little. Q is 2.85783 for ²H, −25.58 for ¹⁷O, 772 for ¹¹⁵In, 107 for ⁷¹Ga and 122 for ⁶⁷Zn, in mb (Pyykkö, Mol. Phys. 116, 1328, 2018), the last good to 8%. The cores are frozen, so their polarisation is left out. The atoms described are any H, any hydroxyl's O, the nearest metal to any H on metal and, where electrons are trapped, the nearby metal or pair of metals whose spheres gain most s electrons in r²SCAN. Beside an H, those must also match the metals that hold the electrons in our DFT code. If that leaves no O or no metal, the most changed one is added, which is that within 4 Å whose 1s level the defect moves most, up or down. In, Ga and Zn count as bonded to O within 2.65, 2.35 and 2.5 Å, and to H within 2.45, 2.2 and 2.25, and H to O within 1.3. Against PySCF's r²SCAN with all electrons in 11 small molecules, the gradients at In, Ga and Zn were on average 10 to 12% too small with the usual potentials, and 2 to 4% with semicore ones, which free the next s and p shells. With either they were about 4% too small at O, and 3% too large at H. In four cells of amorphous InGaZnO₄, semicore potentials raised In's by 10%, Ga's by 9% and Zn's by 4%. No value here is corrected for that. In five defects' cells with the usual potentials, a cutoff of 600 eV or four k-points moved an element's in r²SCAN by under 1% on average. No larger cell was tried, and no second code has repeated a film. Against seven measured couplings of Zn, Ga and O in crystalline oxides and hydroxides, r²SCAN's median miss was 20%, which misses our bar of 15%, LAK's 20% and HSE06's 18%. r²SCAN's were 20 to 26% too small at three Ga, 43% at the one Zn, and up to 17% too large at three O. With semicore potentials, which we tried afterwards, its median miss was 18%. We found none at In or H, or in a film. Sites with no such form, which can be most of them, give no value. Two sites that lead to one form count once, and a quantity is over those that have it in all its methods. The methods share their atoms, so they can agree on a difference that is only the sample's scatter."], "members": [{"member": "In:Ga:Zn = 1:3:6, cooled at 10 K/ps", "note": "Over 17 values, with a standard error of about 24. In 17, the form is of a sort that in HSE06 is almost never as stable as charge +1, except in Ga-rich films with no In. In 2, the form lies over another that a wider search found at its site. In 9, the form leaves a lasting rearrangement of the film. In 3, the form is shallow in r²SCAN, and may ionise in a larger cell.", "r²SCAN": 299.0, "LAK": 304.0, "HSE06": 318.0}, {"member": "In:Ga:Zn = 1:1:2, cooled at 30 K/ps", "note": "Over 29 values, with a standard error of about 18. In 18, the form leaves a lasting rearrangement of the film. In 29, the form is of a sort that in HSE06 is almost never as stable as charge +1, except in Ga-rich films with no In. In 1, the form relaxes to another structure in HSE06. In 18, the form is shallow in r²SCAN, and may ionise in a larger cell. In 7, the form lies over another that a wider search found at its site."}, {"member": "In:Ga:Zn = 2:1:2, cooled at 10 K/ps", "note": "Over 34 values, with a standard error of about 14. In 22, the form is shallow in r²SCAN, and may ionise in a larger cell. In 20, the form leaves a lasting rearrangement of the film. In 34, the form is of a sort that in HSE06 is almost never as stable as charge +1, except in Ga-rich films with no In. In 8, the form lies over another that a wider search found at its site. In 3, the form relaxes to another structure in HSE06.", "r²SCAN": 269.0, "LAK": 280.0, "HSE06": 289.0}, {"member": "In:Ga:Zn = 3:1:2, cooled at 10 K/ps", "note": "Over 34 values, with a standard error of about 14. In 25, the form is shallow in r²SCAN, and may ionise in a larger cell. In 34, the form is of a sort that in HSE06 is almost never as stable as charge +1, except in Ga-rich films with no In. In 18, the form leaves a lasting rearrangement of the film. In 6, the form relaxes to another structure in HSE06.", "r²SCAN": 265.0, "LAK": 275.0, "HSE06": 285.0}]}, {"quantity": "the mean over a film of the size of ¹¹⁵In's C_Q at the most changed metal within 4 Å at charge +1, in MHz", "methods_and_checks": ["Plane-wave PAW DFT in VASP 6.6.1, with the potentials In_d, Ga_d_GW, Zn, O and H, at 450 eV, in a periodic amorphous cell of about 72 metal atoms, made self-consistent at the one k-point (¼, ¼, ¼). Each run begins with a rough one in PBEsol, which in a charged cell gives a BRMIX warning, as it starts from neutral atoms. Every run is a single point at a structure that r²SCAN relaxed in our DFT code, in a cell that a learned potential had quenched. A defect's structure is a minimum from a search about one site. It needn't be the lowest there, nor its charge the stable one. The cell has one defect for about 100 O, and a uniform background cancels any charge. Its O are matched to the perfect film's by the least movement, which also names any vacant site, and a distance from the defect is from the nearest of that site and its H. r²SCAN and LAK are meta-GGAs, and HSE06 is a screened hybrid. A quadrupole coupling, as NMR sees it, is C_Q = eQV_zz/h, where V_zz is the largest principal value in size of the electric field gradient at the nucleus, with the atoms at rest and no spin. η is that tensor's asymmetry, from 0 to 1, and near 1 the sign of C_Q means little. Q is 2.85783 for ²H, −25.58 for ¹⁷O, 772 for ¹¹⁵In, 107 for ⁷¹Ga and 122 for ⁶⁷Zn, in mb (Pyykkö, Mol. Phys. 116, 1328, 2018), the last good to 8%. The cores are frozen, so their polarisation is left out. The atoms described are any H, any hydroxyl's O, the nearest metal to any H on metal and, where electrons are trapped, the nearby metal or pair of metals whose spheres gain most s electrons in r²SCAN. Beside an H, those must also match the metals that hold the electrons in our DFT code. If that leaves no O or no metal, the most changed one is added, which is that within 4 Å whose 1s level the defect moves most, up or down. In, Ga and Zn count as bonded to O within 2.65, 2.35 and 2.5 Å, and to H within 2.45, 2.2 and 2.25, and H to O within 1.3. Against PySCF's r²SCAN with all electrons in 11 small molecules, the gradients at In, Ga and Zn were on average 10 to 12% too small with the usual potentials, and 2 to 4% with semicore ones, which free the next s and p shells. With either they were about 4% too small at O, and 3% too large at H. In four cells of amorphous InGaZnO₄, semicore potentials raised In's by 10%, Ga's by 9% and Zn's by 4%. No value here is corrected for that. In five defects' cells with the usual potentials, a cutoff of 600 eV or four k-points moved an element's in r²SCAN by under 1% on average. No larger cell was tried, and no second code has repeated a film. Against seven measured couplings of Zn, Ga and O in crystalline oxides and hydroxides, r²SCAN's median miss was 20%, which misses our bar of 15%, LAK's 20% and HSE06's 18%. r²SCAN's were 20 to 26% too small at three Ga, 43% at the one Zn, and up to 17% too large at three O. With semicore potentials, which we tried afterwards, its median miss was 18%. We found none at In or H, or in a film. Sites with no such form, which can be most of them, give no value. Two sites that lead to one form count once, and a quantity is over those that have it in all its methods. The methods share their atoms, so they can agree on a difference that is only the sample's scatter."], "members": [{"member": "In:Ga:Zn = 1:1:2, cooled at 30 K/ps", "note": "Over 6 values, with a standard error of about 37. In 2, the form leaves a lasting rearrangement of the film.", "r²SCAN": 189.0, "LAK": 188.0, "HSE06": 200.0}, {"member": "In:Ga:Zn = 2:1:2, cooled at 10 K/ps", "note": "Over 12 values, with a standard error of about 23. In 4, the form leaves a lasting rearrangement of the film. In 3, the form lies over another that a wider search found at its site.", "r²SCAN": 227.0, "LAK": 224.0, "HSE06": 240.0}, {"member": "In:Ga:Zn = 3:1:2, cooled at 10 K/ps", "note": "Over 11 values, with a standard error of about 22. In 1, the form leaves a lasting rearrangement of the film. In 1, the form relaxes to another structure in HSE06.", "r²SCAN": 234.0, "LAK": 233.0, "HSE06": 247.0}], "agreement": {"margin": 53.0, "all methods": {"on_each_member's_sign": {"agree": 3, "disagree": 0}, "on_each_pair's_order": {"agree": 0, "disagree": 0, "too_close_to_tell": 3}}, "LAK against r²SCAN": {"on_each_member's_sign": {"agree": 3, "disagree": 0}, "on_each_pair's_order": {"agree": 0, "disagree": 0, "too_close_to_tell": 3}, "mean_difference": -1.67, "mean_absolute_difference_as_percent_of_the_mean_size": 0.8, "mean_absolute_difference_in_changes_between_members_as_percent_of_their_mean_size": null}, "HSE06 against r²SCAN": {"on_each_member's_sign": {"agree": 3, "disagree": 0}, "on_each_pair's_order": {"agree": 0, "disagree": 0, "too_close_to_tell": 3}, "mean_difference": 12.3, "mean_absolute_difference_as_percent_of_the_mean_size": 5.7, "mean_absolute_difference_in_changes_between_members_as_percent_of_their_mean_size": null}}}, {"quantity": "the mean over a film of the size of ¹¹⁵In's C_Q at the nearest metal to an H on metal at charge −1, in MHz", "methods_and_checks": ["Plane-wave PAW DFT in VASP 6.6.1, with the potentials In_d, Ga_d_GW, Zn, O and H, at 450 eV, in a periodic amorphous cell of about 72 metal atoms, made self-consistent at the one k-point (¼, ¼, ¼). Each run begins with a rough one in PBEsol, which in a charged cell gives a BRMIX warning, as it starts from neutral atoms. Every run is a single point at a structure that r²SCAN relaxed in our DFT code, in a cell that a learned potential had quenched. A defect's structure is a minimum from a search about one site. It needn't be the lowest there, nor its charge the stable one. The cell has one defect for about 100 O, and a uniform background cancels any charge. Its O are matched to the perfect film's by the least movement, which also names any vacant site, and a distance from the defect is from the nearest of that site and its H. r²SCAN and LAK are meta-GGAs, and HSE06 is a screened hybrid. A quadrupole coupling, as NMR sees it, is C_Q = eQV_zz/h, where V_zz is the largest principal value in size of the electric field gradient at the nucleus, with the atoms at rest and no spin. η is that tensor's asymmetry, from 0 to 1, and near 1 the sign of C_Q means little. Q is 2.85783 for ²H, −25.58 for ¹⁷O, 772 for ¹¹⁵In, 107 for ⁷¹Ga and 122 for ⁶⁷Zn, in mb (Pyykkö, Mol. Phys. 116, 1328, 2018), the last good to 8%. The cores are frozen, so their polarisation is left out. The atoms described are any H, any hydroxyl's O, the nearest metal to any H on metal and, where electrons are trapped, the nearby metal or pair of metals whose spheres gain most s electrons in r²SCAN. Beside an H, those must also match the metals that hold the electrons in our DFT code. If that leaves no O or no metal, the most changed one is added, which is that within 4 Å whose 1s level the defect moves most, up or down. In, Ga and Zn count as bonded to O within 2.65, 2.35 and 2.5 Å, and to H within 2.45, 2.2 and 2.25, and H to O within 1.3. Against PySCF's r²SCAN with all electrons in 11 small molecules, the gradients at In, Ga and Zn were on average 10 to 12% too small with the usual potentials, and 2 to 4% with semicore ones, which free the next s and p shells. With either they were about 4% too small at O, and 3% too large at H. In four cells of amorphous InGaZnO₄, semicore potentials raised In's by 10%, Ga's by 9% and Zn's by 4%. No value here is corrected for that. In five defects' cells with the usual potentials, a cutoff of 600 eV or four k-points moved an element's in r²SCAN by under 1% on average. No larger cell was tried, and no second code has repeated a film. Against seven measured couplings of Zn, Ga and O in crystalline oxides and hydroxides, r²SCAN's median miss was 20%, which misses our bar of 15%, LAK's 20% and HSE06's 18%. r²SCAN's were 20 to 26% too small at three Ga, 43% at the one Zn, and up to 17% too large at three O. With semicore potentials, which we tried afterwards, its median miss was 18%. We found none at In or H, or in a film. Sites with no such form, which can be most of them, give no value. Two sites that lead to one form count once, and a quantity is over those that have it in all its methods. The methods share their atoms, so they can agree on a difference that is only the sample's scatter."], "members": [{"member": "In:Ga:Zn = 2:1:2, cooled at 10 K/ps", "note": "Over 7 values, with a standard error of about 28. In 7, the form is of a sort that usually isn't the lowest at this charge. In 1, the form relaxes to another structure in HSE06. In 2, the form leaves a lasting rearrangement of the film."}, {"member": "In:Ga:Zn = 3:1:2, cooled at 10 K/ps", "note": "Over 10 values, with a standard error of about 41. In 10, the form is of a sort that usually isn't the lowest at this charge. In 3, the form leaves a lasting rearrangement of the film."}]}]}